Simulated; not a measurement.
{"formula": "KAlSe2", "space_group": "C2/c", "property": "relaxed structure and formation energy", "method": {"name": "r²SCAN+rVV10", "program": "dft"}, "notes": ["A learned potential took the relaxation's first steps, and DFT finished it. No distortion of lower symmetry was looked for, except any that an order of spins or orbitals brings, so the crystal may be unstable against one.", "The hull is built from a list of measured and predicted phases of these elements, in the same method. Most of those were relaxed by a learned potential and then loosely by DFT, which in a few left the potential's cell as it was.", "The formation energy is relative to bcc K, fcc Al and trigonal Se.", "The gap in r²SCAN+rVV10 is typically 20 to 30% too narrow, by our tests."], "values": {"formation_energy_eV_per_atom": -1.309, "energy_above_hull_meV_per_atom": 34, "cohesive_energy_eV_per_atom": 3.83, "band_gap_eV": 3.32, "gap_is_direct": false, "least_direct_gap_eV": 3.35, "density_g_per_cm3": 3.2, "volume_Å3_per_atom": 29.04, "magnetic_order": "none", "dimensions_of_bonding": 3, "is_polar": false, "nearest_neighbours_Å": {"Al–Se": 2.39, "K–Se": 3.32}, "neighbours": {"K": "8 Se (6 at 3.32 to 3.50 and 2 at 4.12 Å) and 5 Al (2 at 3.95, 1 at 4.12 and 2 at 4.22 Å) [2 more Se at 4.84 Å]", "Al": "4 Se (2 at 2.39 and 2 at 2.40 Å) [AlSe₄ tetrahedron, angles 101 to 120°]", "Se": "2 Al at 2.39 and 2.40 Å (79° apart) and 4 K (3 at 3.32 to 3.50 and 1 at 4.12 Å)"}, "shortest_distances_of_other_pairs_Å": {"Al–Al": 3.03}, "lowest_mixture_of_other_formulas": [{"formula": "K3AlSe3", "space_group": "P2_1/c", "share_of_atoms": 0.583, "formation_energy_eV_per_atom": -1.39, "structure_is_from": "the Materials Project"}, {"formula": "Al2Se3", "space_group": "Pnma", "share_of_atoms": 0.417, "formation_energy_eV_per_atom": -0.996, "structure_is_by_analogy": true}], "energy_above_that_mixture_meV_per_atom": -83}, "structure": {"cell": {"a": 7.972, "b": 11.031, "c": 6.063, "beta": 119.36}, "sites": [["K", "4e", 0, 0.1333, 0.25], ["Al", "4e", 0, 0.5065, 0.25], ["Se", "8f", 0.1939, 0.385, 0.1342]], "relaxed_in": "r²SCAN+rVV10", "before_relaxation": {"source": "a calculated one from the Alexandria database", "space_group": "C2/c", "cell": {"a": 8.336, "b": 11.266, "c": 6.154, "beta": 119.7}, "sites": [["K", "4e", 0, 0.1346, 0.25], ["Al", "4e", 0, 0.5053, 0.25], ["Se", "8f", 0.1881, 0.3872, 0.1342]]}}, "notes_on_the_results": {"notes": ["Through its 4 Se, Al shares edges with 2 Al. That count leaves out K.", "The crystal lies 34 meV per atom above another structure of this formula, one from the Materials Project in space group C2/c too but with its atoms arranged differently. That structure has a formation energy of −1.342 eV per atom and 27.9 Å³ per atom, and is listed with 32 atoms in its primitive cell. On its own mesh of k-points, that structure's gap is 3.2 eV in r²SCAN+rVV10.", "The Al₂Se₃ in the mixture lies 5 meV per atom below a measured form, which is in space group Cc (COD 2310488).", "No moments survive from a start with parallel spins.", "The band gap is indirect, from a point near k = (0, 0.33, 0) to Γ. At their nearest, the two edges' k-points lie 0.19 Å⁻¹ apart. The least direct gap lies at Γ. Here k is in the reciprocal axes of the conventional cell."], "on_the_method": {"known_error": "On compounds with a large volume per atom in our tests, it missed measured formation enthalpies by 0.06 eV per atom and volumes by 1.7% on average. Its competing phases and elements may have used any of our builds. Put on one zero, their energies agreed within 0.13 meV per atom in nine of ten, but about one magnetic run in fifty ended in another state."}}, "run_times": {"relaxation_and_ground_state": ["The learned potential PET-MAD, first guess at the structure, which DFT may not use (8 atoms): 22 s on 4 vCPUs (AMD EPYC).", "r²SCAN+rVV10 single point, 2 runs (8 atoms): 23 s (160 k-points) and 29 s (45 k-points, spin-polarised) on 4 vCPUs (Intel Xeon).", "r²SCAN+rVV10 relaxation (8 atoms, 45 k-points, 6 steps): 16 s on 4 vCPUs (Intel Xeon).", "r²SCAN+rVV10 single point with band energies (8 atoms, 45 k-points, bands at 98 k-points): 10 s on 16 vCPUs (Intel Xeon).", "r²SCAN+rVV10 single point with band energies (8 atoms, 45 k-points, bands at 15 k-points): 12 s on 4 vCPUs (Intel Xeon).", "Together these used 9.5 vCPU-minutes."]}}